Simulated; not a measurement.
{"formula": "TiAgZn", "space_group": "P4/nmm", "property": "relaxed structure and formation energy", "method": {"name": "r²SCAN", "program": "dft", "known_error": "On alloys and other crystals with few anions or none in our tests, it missed measured formation enthalpies by 0.05 eV per atom and volumes by 1.5% on average. Its competing phases and elements may have used any of our builds. Put on one zero, their energies agreed within 0.13 meV per atom in nine of ten, but about one magnetic run in fifty ended in another state."}, "notes": ["A learned potential took the relaxation's first steps, and DFT finished it. No distortion of lower symmetry was looked for, except any that an order of spins or orbitals brings, so the crystal may be unstable against one.", "The hull is built from a list of measured and predicted phases of these elements, in the same method. Most of those were relaxed by a learned potential and then loosely by DFT, which in a few left the potential's cell as it was.", "In our tests the cohesive energies of 22 transition metals missed by 0.4 eV per atom on average, and a compound carries its elements' errors in proportion.", "The states at the Fermi level are averaged over about 0.1 eV.", "The formation energy is relative to ω-Ti (lower in r²SCAN than its usual form), fcc Ag and hcp Zn.", "Our list of phases has no other structure of this formula, so none was compared."], "caution": "Some of these results are doubtful; see the notes after them.", "structure": {"origin_choice": 2, "cell": {"a": 2.816, "c": 12.212}, "sites": [["Ti", "2c", 0.25, 0.25, 0.0885], ["Ag", "2c", 0.25, 0.25, 0.4115], ["Zn", "2c", 0.25, 0.25, 0.7464]], "relaxed_in": "r²SCAN", "before_relaxation": {"source": "a calculated one from the Alexandria database", "space_group": "P4/nmm", "origin_choice": 2, "cell": {"a": 2.845, "c": 12.225}, "sites": [["Ti", "2c", 0.25, 0.25, 0.0834], ["Ag", "2c", 0.25, 0.25, 0.4103], ["Zn", "2c", 0.25, 0.25, 0.75]]}}, "values": {"formation_energy_eV_per_atom": -0.107, "energy_above_hull_meV_per_atom": 68, "cohesive_energy_eV_per_atom": 3.12, "band_gap_eV": 0.0, "states_at_fermi_level_per_eV_per_atom": 0.4, "unenhanced_sommerfeld_coefficient_mJ_per_K2_per_mol_of_atoms": 0.94, "density_g_per_cm3": 7.58, "volume_Å3_per_atom": 16.14, "magnetic_order": "antiferromagnetic", "kind_of_order_is_decided_in_this_method": true, "net_moment_μB_per_formula_unit": 0.0, "dimensions_of_bonding": 3, "is_polar": false, "nearest_neighbours_Å": {"Ag–Zn": 2.77, "Ti–Ti": 2.82}, "neighbours": {"Ti": "8 Ti (4 at 2.82 and 4 at 2.94 Å) and 4 Zn at 2.83 Å [cuboctahedron]", "Ag": "4 Zn at 2.77 Å and 8 Ag (4 at 2.82 and 4 at 2.94 Å) [cuboctahedron]", "Zn": "4 Ag at 2.77 Å, 4 Zn at 2.82 Å and 4 Ti at 2.83 Å [cuboctahedron]"}, "shortest_distances_of_other_pairs_Å": {"Ti–Ag": 3.94}, "lowest_mixture_of_other_formulas": [{"formula": "TiZn", "space_group": "P4/mmm", "share_of_atoms": 0.667, "formation_energy_eV_per_atom": -0.263, "structure_is_by_analogy": true}, {"formula": "Ag", "share_of_atoms": 0.333}], "energy_above_that_mixture_meV_per_atom": 68}, "notes_on_the_results": {"notes": ["Only some starts reach its moments, and DFT often gives such a metal moments that the real one lacks, so this one's may not be real."]}, "run_times": {"relaxation_and_ground_state": ["The learned potential PET-MAD, first guess at the structure, which DFT may not use (6 atoms): 20 s on 4 vCPUs (Intel Xeon).", "r²SCAN single point, 14 runs: from 8 s (6 atoms, 324 k-points, light settings) to 39 s (6 atoms, 900 k-points, spin-polarised) on 4 vCPUs (AMD EPYC), summing to 3.9 min.", "r²SCAN single point, 2 runs (12 atoms, spin-polarised): 11 s (450 k-points) and 17 s (200 k-points, light settings) on 16 vCPUs (AMD EPYC).", "r²SCAN relaxation (6 atoms, 392 k-points, 6 steps): 21 s on 4 vCPUs (AMD EPYC).", "r²SCAN relaxation, 5 runs: from 9 s (6 atoms, 900 k-points, 4 steps) to 19 s (6 atoms, 507 k-points, spin-polarised, 7 steps) on 16 vCPUs (AMD EPYC), summing to 74 s.", "r²SCAN single point with band energies (6 atoms, 900 k-points, bands at 238 k-points, spin-polarised): 22 s on 16 vCPUs (AMD EPYC).", "Together these used 51 vCPU-minutes."]}}